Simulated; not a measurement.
{"formula": "ErCuSb2", "space_group": "P4/nmm", "property": "orbital make-up of the electronic states", "method": {"name": "r²SCAN, with Löwdin's projections of the states", "program": "our DFT code", "known_error": "In our tests on 61 crystals, our DFT code and VASP agreed within 0.05 eV on a centre and 1 point on a share nine times in ten, but another choice of orbitals often changes a share by 10 to 60% of itself, and typically moves a centre by 0.1 eV, or by 0.3 for an early metal's d and 0.7 for a metal's p."}, "notes": ["Our DFT code projects the states on free atoms' orbitals, made orthogonal by Löwdin's method, and our own script averages over energy, so counts and shares are approximate.", "A shell's centre is the mean energy of the middle 80% of its filled states, over all its element's atoms, and its marks are the means around their 10% and 90% points. Its count includes its share of the bonds, so a formally empty shell has one too.", "Energies are from the Fermi level, and states are counted down to −12 eV, or −17 for Er 5d, Sb 5s and Sb 5p. A shell may have gaps between its marks, so its centre is a mean and needn't be a level. Weight in a distant band can pull a mark far out, and the centre too.", "Densities of states are of both spins, and are converged to about 5%, except beside narrow peaks and in dips. Those at the Fermi level are averaged over about 0.1 eV, so beside a steep edge they take in its tail.", "The rest of the states lies in shells that aren't named, such as most elements' outer s, or in no orbital, as between the atoms. Most metals' empty p shells aren't projected on, so their neighbours' counts and shares take in part of that weight.", "The d shell of Er is wide enough to take in part of the neighbours' states, so its weight in the filled states and at the Fermi level can be too high.", "These states are calculated without spin–orbit coupling, which would split Sb 5p.", "The remaining notes are on the crystal's structure and ground state.", "Er is calculated as trivalent, with its 4f electrons held in the core, so their moment and levels are left out. Its PAW file is pslibrary's, regenerated with an added f projector that was set by agreement with VASP.", "The ground state's values with spin–orbit coupling are our DFT code's without it, plus the changes that VASP finds in r²SCAN, since our DFT code can't add it with our PAW files that hold 4f electrons in the core."], "structure": {"origin_choice": 2, "cell": {"a": 4.236, "c": 9.958}, "sites": [["Er", "2c", 0.25, 0.25, 0.2519], ["Cu", "2a", 0.75, 0.25, 0], ["Sb", "2b", 0.75, 0.25, 0.5], ["Sb", "2c", 0.25, 0.25, 0.8394]], "relaxed_in": "r²SCAN", "starting_structure": "a calculated one from the Materials Project"}, "values": {"filled_shells": {"Er 5d": {"electrons_per_atom": 2.3, "centre_eV": -3.02, "lower_mark_eV": null, "upper_mark_eV": -0.7}, "Cu 3d": {"electrons_per_atom": 9.8, "centre_eV": -3.27, "lower_mark_eV": -4.2, "upper_mark_eV": -2.1}, "Sb 5s": {"electrons_per_atom": 1.6, "centre_eV": -9.75, "lower_mark_eV": -11.7, "upper_mark_eV": -4.6}, "Sb 5p": {"electrons_per_atom": 3.6, "centre_eV": -3.34, "lower_mark_eV": -6.4, "upper_mark_eV": -0.9}}, "states_at_the_fermi_level_per_eV_per_atom": 0.29, "mean_states_per_eV_per_atom_in_ranges_from_the_fermi_level": {"−1.5 to 0 eV": 0.42, "−0.3 to 0 eV": 0.29, "0 to 0.3 eV": 0.21, "0 to 1.5 eV": 0.2}, "shares_at_the_fermi_level_percent": {"Sb 5p": 61, "Er 5d": 20, "Cu 3d": 8, "Sb 5s": 5, "the rest": 6}, "states_at_the_fermi_level_per_eV_per_atom_of_its_element": {"Er 5d": 0.24, "Cu 3d": 0.094, "Sb 5s": 0.029, "Sb 5p": 0.36}}, "ground_state": {"method": "r²SCAN", "program": "our DFT code", "energy_above_hull_meV_per_atom": 9, "magnetic_order_without_4f_moments": "none"}, "notes_on_the_results": {"notes": ["Part of Er 5d lies far down, among the s bands, which pull its lower mark down to −8.7 eV, so that isn't given as a value.", "Within 1.5 eV of the Fermi level the density of states, per eV and atom and averaged over about 0.1 eV, is highest (0.61) at −0.95 eV. Within 1.5 eV of the Fermi level it is lowest (0.12) at +0.45 eV.", "The remaining notes are on the crystal's structure and ground state.", "An estimate puts this formula's other structure higher. It rests on a stored DFT result in VASP's r²SCAN, shifted by a fit to the scale of our DFT code's r²SCAN. Only the shift depends on a structure that a learned potential relaxed."]}, "run_times": {"this_property": ["Our DFT code, r²SCAN single point with density of states (8 atoms, 324 k-points, 1,792-point k-mesh for the density of states): 16 s on 16 vCPUs (AMD EPYC)."]}}